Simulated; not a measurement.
{"formula": "Cs6VF12", "space_group": "R-3", "property": "band gap", "method": {"name": "HSE06, without phonons or spin–orbit coupling", "program": "dft", "known_error": "In our tests HSE06 and r²SCAN disagreed on which magnets are half-metals, as on Co₂MnSi and Co₂FeSi, and we have no test of one spin's gap against measurement."}, "notes": ["HSE06 exaggerates a metal's splitting of the spins, and can make a half-metal of one that really has no such gap, or no moments.", "The calculation keeps the crystal's symmetry, so it could miss a gap that needs orbitals or charges to order, or atoms to pair.", "The remaining notes are on the crystal's structure and ground state.", "r²SCAN can give a metal moments that are too large, or that the real one lacks, and can choose the wrong order."], "caution": "The crystal's structure or ground state is in some doubt; see the notes after the results.", "values": {"band_gap_eV": 0.0, "gap_of_one_spin_eV": 2.93, "sizes_of_the_largest_moments_within_atomic_spheres_μB": {"F": 0.15}}, "structure": {"cell": {"a": 12.737, "c": 11.474}, "sites": [["Cs", "18f", 0.0258, 0.2317, 0.6502], ["V", "3a", 0, 0, 0], ["F", "18f", 0.0187, 0.1228, 0.9106], ["F", "18f", 0.019, 0.2257, 0.397]], "relaxed_in": "r²SCAN", "starting_structure": "a calculated one from the Alexandria database"}, "ground_state": {"method": "r²SCAN", "program": "dft", "energy_above_hull_meV_per_atom": 58, "band_gap_eV": 0.0, "magnetic_order": "ferromagnetic", "kind_of_order_is_decided_in_this_method": false}, "notes_on_the_results": {"notes": ["The bands touch, cross or nearly do, so any gap is under 0.05 eV.", "The band edges aren't followed once the gap has closed, so how far the bands overlap or have crossed is unknown.", "It is a half-metal in HSE06: the majority spin has a gap of 2.93 eV, with the Fermi level about 0.9 eV above the gap's lower edge.", "In r²SCAN it is a half-metal too.", "The remaining notes are on the crystal's structure and ground state.", "The magnetic order is undecided, since the lowest states are too close to rank with confidence.", "The ground state's Fermi level lies about 0.1 eV below a gap of about 1.0 eV, with 1 hole between them for every 19 atoms. The crystal's carriers and moments are those of holes in its anions' p bands. A functional without exact exchange spreads such holes too far, and so can a hybrid on the same symmetric structure. A real crystal would probably trap them, on single anions or in bonds between two, and not be a magnetic metal."]}, "run_times": {"this_property": ["HSE06 single point with band energies (19 atoms, 54 k-points, bands at 7 k-points, spin-polarised): 11 min on 32 vCPUs (Intel Xeon).", "PBEsol+U single point (19 atoms, 2×2×2 k-mesh, spin-polarised): 7 s on 4 vCPUs (AMD EPYC 9R45).", "HSE06 single point (19 atoms, 54 k-points, spin-polarised): 3.7 min on 32 vCPUs (Intel Xeon).", "Together these used 7.7 vCPU-hours."]}}